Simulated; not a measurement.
{"formula": "Rb2YScSe4", "space_group": "P2/m", "property": "relaxed structure and formation energy", "method": {"name": "r²SCAN+rVV10", "program": "dft"}, "notes": ["A learned potential took the relaxation's first steps, and DFT finished it. No distortion of lower symmetry was looked for, except any that an order of spins or orbitals brings, so the crystal may be unstable against one.", "The hull is built from a list of measured and predicted phases of these elements, in the same method. Most of those were relaxed by a learned potential and then loosely by DFT, which in a few left the potential's cell as it was.", "In our tests the cohesive energies of 22 transition metals missed by 0.4 eV per atom on average, and a compound carries its elements' errors in proportion.", "A label such as Rb1 counts that element's sites, in the structure's order.", "The formation energy is relative to bcc Rb, hcp Y (ferromagnetic in r²SCAN+rVV10, unlike the real metal; the moments lower that metal by about 40 meV per Y atom), hcp Sc (ferromagnetic in r²SCAN+rVV10, unlike the real metal; the moments lower that metal by about 40 meV per Sc atom) and trigonal Se.", "Our list of phases has no other structure of this formula, so none was compared.", "The gap in r²SCAN+rVV10 is typically 20 to 30% too narrow, by our tests."], "values": {"formation_energy_eV_per_atom": -1.945, "energy_above_hull_meV_per_atom": 10, "cohesive_energy_eV_per_atom": 4.57, "band_gap_eV": 1.91, "gap_is_direct": true, "least_direct_gap_eV": 1.91, "density_g_per_cm3": 4.49, "volume_Å3_per_atom": 28.67, "magnetic_order": "none", "dimensions_of_bonding": 3, "is_polar": false, "nearest_neighbours_Å": {"Sc–Se": 2.76, "Y–Se": 2.86, "Rb–Se": 3.35}, "neighbours": {"Rb1": "6 Se at 3.43 Å [RbSe₆ octahedron, angles 74 to 106°]", "Rb2": "6 Se at 3.35 Å", "Y": "6 Se at 2.86 Å [YSe₆ octahedron, angles 85 to 95°]", "Sc": "6 Se (2 at 2.76 and 4 at 2.77 Å) [ScSe₆ octahedron, angles 85 to 95°]", "Se1": "1 Sc at 2.76 Å, 2 Y at 2.86 Å and 3 Rb (2 at 3.35 and 1 at 3.43 Å)", "Se2": "2 Sc at 2.77 Å, 1 Y at 2.86 Å and 3 Rb (1 at 3.35 and 2 at 3.43 Å)"}, "lowest_mixture_of_other_formulas": [{"formula": "RbScSe2", "space_group": "R-3m", "share_of_atoms": 0.5, "formation_energy_eV_per_atom": -1.867, "structure_is_by_analogy": true}, {"formula": "RbYSe2", "space_group": "R-3m", "share_of_atoms": 0.5, "formation_energy_eV_per_atom": -2.043, "structure_is_by_analogy": true}], "energy_above_that_mixture_meV_per_atom": 10}, "structure": {"cell": {"a": 7.102, "b": 4.102, "c": 8.219, "beta": 106.72}, "sites": [["Rb", "1a", 0, 0, 0], ["Rb", "1e", 0.5, 0.5, 0], ["Y", "1f", 0, 0.5, 0.5], ["Sc", "1g", 0.5, 0, 0.5], ["Se", "2m", 0.2426, 0, 0.6951], ["Se", "2n", 0.2804, 0.5, 0.3098]], "relaxed_in": "r²SCAN+rVV10", "before_relaxation": {"source": "a calculated one from the Alexandria database", "space_group": "P2/m", "cell": {"a": 7.182, "b": 4.148, "c": 8.309, "beta": 106.73}, "sites": [["Rb", "1a", 0, 0, 0], ["Rb", "1e", 0.5, 0.5, 0], ["Y", "1f", 0, 0.5, 0.5], ["Sc", "1g", 0.5, 0, 0.5], ["Se", "2m", 0.2422, 0, 0.6935], ["Se", "2n", 0.2811, 0.5, 0.3115]]}}, "notes_on_the_results": {"notes": ["Through its 6 Se, Y shares edges with 2 Y and 4 Sc. Through its 6 Se, Sc shares edges with 4 Y and 2 Sc. That count leaves out Rb.", "No moments survive from a start with parallel spins.", "The band gap is direct, at Γ. The conduction bands are as low at the zone-boundary point k = (0.5, 0.5, −0.5), to within 0.01 eV. Here k is in the reciprocal axes of the conventional cell."], "on_the_method": {"known_error": "On compounds with a large volume per atom in our tests, it missed measured formation enthalpies by 0.06 eV per atom and volumes by 1.7% on average. Its competing phases and elements may have used any of our builds. Put on one zero, their energies agreed within 0.13 meV per atom in nine of ten, but about one magnetic run in fifty ended in another state."}}, "run_times": {"relaxation_and_ground_state": ["The learned potential PET-MAD, first guess at the structure, which DFT may not use (8 atoms): 23 s on 4 vCPUs (AMD EPYC).", "r²SCAN+rVV10 single point, 2 runs (8 atoms): 9 s (36 k-points, spin-polarised) and 9 s (168 k-points) on 4 vCPUs (Intel Xeon).", "r²SCAN+rVV10 relaxation (8 atoms, 36 k-points, 5 steps): 10 s on 4 vCPUs (Intel Xeon).", "r²SCAN+rVV10 single point with band energies (8 atoms, 36 k-points, bands at 108 k-points): 11 s on 16 vCPUs (Intel Xeon).", "r²SCAN+rVV10 single point with band energies (8 atoms, 36 k-points, bands at 31 k-points): 21 s on 4 vCPUs (Intel Xeon).", "Together these used 7.7 vCPU-minutes."]}}